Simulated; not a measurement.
{"formula": "Cu2CoSe4", "space_group": "Imma", "property": "band gap", "method": {"name": "HSE06, without phonons or spin–orbit coupling", "program": "dft", "known_error": "In our tests HSE06 closed several narrow gaps, of up to 0.3 eV, and an optical one of 0.75 eV. A zero can also be false where the real crystal has a lower symmetry."}, "notes": ["The calculation keeps the crystal's symmetry, so it could miss a gap that needs orbitals or charges to order, or atoms to pair."], "structure": {"cell": {"a": 7.083, "b": 7.168, "c": 10.166}, "sites": [["Cu", "4a", 0, 0, 0], ["Cu", "4e", 0, 0.25, 0.6242], ["Co", "4c", 0.25, 0.25, 0.25], ["Se", "8h", 0, 0.0271, 0.2452], ["Se", "8i", 0.2367, 0.25, 0.0172]], "relaxed_in": "r²SCAN", "starting_structure": "a calculated one from the Alexandria database"}, "values": {"band_gap_eV": 0.0}, "ground_state": {"method": "r²SCAN", "program": "dft", "energy_above_hull_meV_per_atom": 49, "band_gap_eV": 0.0, "magnetic_order": "none"}, "run_times": {"this_property": ["HSE06 single point with band energies (14 atoms, 4×4×4 k-mesh, bands at 4 k-points): 69 s on 16 vCPUs (Intel Xeon).", "HSE06 single point (14 atoms, 4×4×4 k-mesh): 32 s on 16 vCPUs (AMD EPYC).", "Together these used 27 vCPU-minutes."]}}